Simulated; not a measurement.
{"formula": "Y2Zn3Al", "space_group": "Fmmm", "property": "orbital make-up of the electronic states", "method": {"name": "r²SCAN, with Löwdin's projections of the states", "program": "our DFT code", "known_error": "In our tests on 61 crystals, our DFT code and VASP agreed within 0.05 eV on a centre and 1 point on a share nine times in ten, but another choice of orbitals often changes a share by 10 to 60% of itself, and typically moves a centre by 0.1 eV, or by 0.3 for an early metal's d and 0.7 for a metal's p."}, "notes": ["Our DFT code projects the states on free atoms' orbitals, made orthogonal by Löwdin's method, and our own script averages over energy, so counts and shares are approximate.", "A shell's centre is the mean energy of the middle 80% of its filled states, over all its element's atoms, and its marks are the means around their 10% and 90% points. Its count includes its share of the bonds, so a formally empty shell has one too.", "In our tests against measurement (in arXiv:1505.05245 and arXiv:2007.11150), r²SCAN put the d states of Zn and Cd 1.6 to 3.2 eV too high.", "Energies are from the Fermi level, and states are counted down to −17 eV. A shell may have gaps between its marks, so its centre is a mean and needn't be a level. Weight in a distant band can pull a mark far out, and the centre too.", "Densities of states are of both spins, and are converged to about 5%, except beside narrow peaks and in dips. Those at the Fermi level are averaged over about 0.1 eV, so beside a steep edge they take in its tail.", "The rest of the states lies in shells that aren't named, such as most elements' outer s, or in no orbital, as between the atoms. Most metals' empty p shells aren't projected on, so their neighbours' counts and shares take in part of that weight.", "The d shell of Y is wide enough to take in part of the neighbours' states, so its weight in the filled states and at the Fermi level can be too high.", "The remaining notes are on the crystal's structure and ground state.", "The crystal lies 8 meV per atom above another structure of this formula, one built by analogy with a form of Ca₂Zn₃Ga, in space group Cm."], "values": {"filled_shells": {"Y 4d": {"electrons_per_atom": 2.5, "centre_eV": -1.9, "lower_mark_eV": -5.6, "upper_mark_eV": -0.3}, "Zn 3d": {"electrons_per_atom": 9.9, "centre_eV": -7.27, "lower_mark_eV": -7.6, "upper_mark_eV": -6.9}, "Al 3p": {"electrons_per_atom": 3.0, "centre_eV": -2.07, "lower_mark_eV": -5.5, "upper_mark_eV": -0.5}}, "states_at_the_fermi_level_per_eV_per_atom": 0.53, "mean_states_per_eV_per_atom_in_ranges_from_the_fermi_level": {"−1.5 to 0 eV": 0.62, "−0.3 to 0 eV": 0.52, "0 to 0.3 eV": 0.64, "0 to 1.5 eV": 0.44}, "shares_at_the_fermi_level_percent": {"Y 4d": 68, "Al 3p": 10, "Zn 3d": 1, "the rest": 20}, "states_at_the_fermi_level_per_eV_per_atom_of_its_element": {"Y 4d": 1.09, "Zn 3d": 0.016, "Al 3p": 0.32}}, "structure": {"cell": {"a": 7.216, "b": 8.852, "c": 15.312}, "sites": [["Y", "8f", 0.25, 0.25, 0.25], ["Y", "8g", 0.2432, 0, 0], ["Zn", "8i", 0, 0, 0.1663], ["Zn", "16m", 0, 0.2497, 0.4173], ["Al", "8i", 0, 0, 0.3344]], "relaxed_in": "r²SCAN", "starting_structure": "a calculated one from the Alexandria database"}, "ground_state": {"method": "r²SCAN", "program": "our DFT code", "energy_above_hull_meV_per_atom": 8, "magnetic_order": "none"}, "notes_on_the_results": {"notes": ["Within 1.5 eV of the Fermi level the density of states, per eV and atom and averaged over about 0.1 eV, is highest (0.77) at −0.65 eV. It stays above half of that from −1.83 to +0.83 eV, which reaches beyond those 1.5 eV. Within 1.5 eV of the Fermi level it is lowest (0.32) at +1.05 eV."]}, "run_times": {"this_property": ["Our DFT code, r²SCAN single point with density of states (12 atoms, 7×7×7 k-mesh, 13×13×13 k-mesh for the density of states): 35 s on 16 vCPUs (AMD EPYC)."]}}